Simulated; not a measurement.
{"formula": "Sc2Mg3Co2", "space_group": "Cmmm", "property": "plasma frequency and Fermi velocity", "method": {"name": "r²SCAN", "program": "The DFT code and BoltzTraP2 26.3.1", "known_error": "In our tests on 28 metals, its plasma frequencies missed the measured ones by 13% in the median and were mostly too high, most of all in the magnets Fe and FeSn, at 1.7 and 2.6 times the measured."}, "notes": ["BoltzTraP2 interpolated the bands from 990 irreducible k-points. The sums over the Fermi surface are at 300 K, without spin–orbit coupling. The plasma frequency is Drude's, unscreened. All electrons are taken to have one mean free path λ, which isn't calculated. Correlations that make electrons heavier are left out.", "These are the figures of the magnetic order that is given, and can change much with that order.", "The remaining notes are on the crystal's structure and ground state.", "r²SCAN puts the magnetic metals Cr, Fe and Co too low in energy beside many of their compounds, so one that has been made can seem unstable, most of all where that element is among its competing phases.", "r²SCAN can give a metal moments that are too large, or that the real one lacks, and can choose the wrong order."], "caution": "The crystal's structure or ground state is in some doubt; see the notes after the results.", "values": {"plasma_frequency_eV": 3.59, "rms_fermi_velocity_1e5_m_per_s": 4.95, "resistivity_times_mean_free_path_1e-16_ohm_m2": 22.3, "lowest_plasma_frequency_eV": 0.96, "highest_plasma_frequency_eV": 4.49, "resistivity_times_mean_free_path_along_best_axis_1e-16_ohm_m2": 15.4, "resistivity_times_mean_free_path_along_worst_axis_1e-16_ohm_m2": 168}, "structure": {"cell": {"a": 3.662, "b": 21.476, "c": 3.447}, "sites": [["Sc", "4i", 0, 0.179, 0], ["Mg", "2a", 0, 0, 0], ["Mg", "4j", 0, 0.415, 0.5], ["Co", "4j", 0, 0.2841, 0.5]], "relaxed_in": "r²SCAN", "starting_structure": "a guess, made by putting other elements into a structure that a learned potential had relaxed, and scaling its cell"}, "ground_state": {"method": "r²SCAN", "program": "dft", "energy_above_hull_meV_per_atom": 52, "magnetic_order": "antiferromagnetic", "kind_of_order_is_decided_in_this_method": false}, "notes_on_the_results": {"notes": ["The plasma frequency is 4.49 eV along a, 4.20 along c and 0.96 along b, with a root mean square of 3.59. On their own k-mesh, these sums have 0.39 states per eV and atom at the Fermi level.", "The resistivity times λ is 15.4 × 10⁻¹⁶ Ω m² along a, 15.8 along c and 168 along b, with a harmonic mean of 22.3.", "The remaining notes are on the crystal's structure and ground state.", "The magnetic order is undecided, since the lowest states are too close to rank with confidence."]}, "run_times": {"this_property": ["r²SCAN single point with band energies, 8 runs (14 atoms, 336 k-points, spin-polarised): from 24 s (bands at 161 k-points) to 65 s (bands at 495 k-points) on 16 vCPUs (AMD EPYC), summing to 5.8 min.", "BoltzTraP2, band interpolation and Boltzmann transport, 4 runs (14 atoms): from 8 s (20 bands, 72 irreducible k-points) to 19 s (24 bands, 990 irreducible k-points) on 4 vCPUs (AMD EPYC), summing to 52 s.", "Together these used 96 vCPU-minutes."]}}